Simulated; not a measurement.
{"formula": "CsBCl4", "space_group": "P4_2/nmc", "property": "relaxed structure and formation energy", "method": {"name": "r²SCAN+rVV10", "program": "dft"}, "notes": ["A learned potential took the relaxation's first steps, and DFT finished it. No distortion of lower symmetry was looked for, except any that an order of spins or orbitals brings, so the crystal may be unstable against one.", "The hull is built from a list of measured and predicted phases of these elements, in the same method. Most of those were relaxed by a learned potential and then loosely by DFT, which in a few left the potential's cell as it was.", "The formation energy is relative to bcc Cs, α-rhombohedral B and Cl₂ molecules.", "The gap of a halide in r²SCAN+rVV10 is typically 25 to 35% too narrow, by our tests."], "values": {"formation_energy_eV_per_atom": -1.646, "energy_above_hull_meV_per_atom": 7, "cohesive_energy_eV_per_atom": 3.7, "band_gap_eV": 5.69, "gap_is_direct": true, "least_direct_gap_eV": 5.69, "density_g_per_cm3": 2.7, "volume_Å3_per_atom": 29.31, "magnetic_order": "none", "dimensions_of_bonding": 3, "is_polar": false, "nearest_neighbours_Å": {"B–Cl": 1.86, "Cs–Cl": 3.57}, "neighbours": {"Cs": "12 Cl (4 at 3.57 and 8 at 3.76 Å)", "B": "4 Cl at 1.86 Å", "Cl": "1 B at 1.86 Å and 3 Cs (1 at 3.57 and 2 at 3.76 Å)"}, "lowest_mixture_of_other_formulas": [{"formula": "BCl3", "space_group": "P6_3/m", "share_of_atoms": 0.667, "formation_energy_eV_per_atom": -1.172, "structure_is_from": "the Materials Project"}, {"formula": "CsCl", "space_group": "Pm-3m", "share_of_atoms": 0.333, "formation_energy_eV_per_atom": -2.341, "structure_is_from": "the Materials Project"}], "energy_above_that_mixture_meV_per_atom": -84}, "measured": ["Measured on CsBCl4 (phase not stated): formation enthalpy -225 kcal/mol."], "structure": {"origin_choice": 2, "cell": {"a": 6.398, "c": 8.59}, "sites": [["Cs", "2a", 0.75, 0.25, 0.75], ["B", "2b", 0.75, 0.25, 0.25], ["Cl", "8g", 0.25, 0.5118, 0.6262]], "relaxed_in": "r²SCAN+rVV10", "before_relaxation": {"source": "a calculated one, made by putting other elements into a structure from the Materials Project or the Crystallography Open Database and relaxing it with the learned potential PET-OMat", "space_group": "P4_2/nmc", "origin_choice": 2, "cell": {"a": 6.632, "c": 9.051}, "sites": [["Cs", "2a", 0.75, 0.25, 0.75], ["B", "2b", 0.75, 0.25, 0.25], ["Cl", "8g", 0.25, 0.5201, 0.6314]]}}, "notes_on_the_results": {"notes": ["The crystal lies 7 meV per atom above another structure of this formula, one built by analogy with a form of NaBH₄, in space group Pnma. That structure has a formation energy of −1.653 eV per atom and 27.8 Å³ per atom, and is listed with 24 atoms in its primitive cell. On its own mesh of k-points, that structure's gap is 6.2 eV in r²SCAN+rVV10.", "No moments survive from a start with parallel spins.", "The band gap is direct, at Γ."], "on_the_method": {"known_error": "On compounds with a large volume per atom in our tests, it missed measured formation enthalpies by 0.06 eV per atom and volumes by 1.7% on average. Its competing phases and elements may have used any of our builds. Put on one zero, their energies agreed within 0.13 meV per atom in nine of ten, but about one magnetic run in fifty ended in another state."}}, "run_times": {"relaxation_and_ground_state": ["r²SCAN+rVV10 single point, 2 runs (12 atoms): 11 s (96 k-points) and 19 s (36 k-points, spin-polarised) on 4 vCPUs (Intel Xeon).", "r²SCAN+rVV10 relaxation (12 atoms, 36 k-points, 5 steps): 15 s on 4 vCPUs (Intel Xeon).", "r²SCAN+rVV10 single point with band energies (12 atoms, 36 k-points, bands at 42 k-points): 4 s on 16 vCPUs (Intel Xeon).", "r²SCAN+rVV10 single point with band energies (12 atoms, 36 k-points, bands at 13 k-points): 10 s on 4 vCPUs (Intel Xeon).", "Together these used 4.7 vCPU-minutes."]}}